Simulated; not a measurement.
{"material": "amorphous SiO₂/largely crystalline HfO₂ with an oxide layer of Ge, at 3.6×10¹⁴ cations/cm²", "family": "thinner and thicker dipole layers between amorphous silica and largely crystalline hafnia", "design": {"dopant": "Ge", "codopant": null, "share": 50, "cations": 4}, "added_cations_1e14_per_cm2": {"Ge": 3.63}, "method": "Learned potentials made this structure. NEP89 quenched the two films, and PET-MAD relaxed them, and then, with every mass set to 25 u, melted the middle of the stack at 5000 K, held it at 3200 K for 4.5 ps, cooled it to 1400 K in 9 ps and then to 100 K, and relaxed it. r²SCAN at 500 eV (PAW, Γ point, dipole correction) then relaxed it for up to 12 steps, towards 0.12 eV/Å. Atoms tagged 0 stayed where the potentials put them, and those tagged 2 moved as one body. The undoped stacks' and crystalline oxides' values were calculated beforehand in the DFT code, with the same PAW files. A threshold shift is the vacuum step of a blank, which is the same stack with a layer of HfO₂, less this stack's. The blank's layer has as many cations as this one. What HSE06 adds to the blank is taken from a blank with eight. No cell was tested for whether bonds still join the silica to the hafnia.", "check_against_measurements": "At this dose the method failed its check. With La, Al and Y, mean shifts from the blank were 0.165 V off, where predicting no shift gives 0.166, though the three came out in the measured order. From the stack with no layer, which wasn't the check's zero, they were 0.05 V off. The measured values were interpolated or scaled from other doses, and the other elements and quantities are unchecked at this one. No measured shift was compared for Ge.", "limits": "There is no silicon channel, gate metal or fixed charge, and the layer was put at the interface by hand. The potentials have no explicit long-range electrostatics. PET-MAD's energies favour large dipoles more than r²SCAN's do, so it probably exaggerates differences between layers. The slab's free faces can set its gap. The melt's height is fixed by an assumed volume for each oxide, which the added thickness mostly repeats.", "note": "This is one small glass. Its step scatters from glass to glass by 0.6 to 1.2 V, depending on the layer, so only the mean of many is a prediction. A state's shares are as the DFT code divides it among the atoms, and another division would give other shares.", "zero_of_the_shifts": "The blank only adds HfO₂ to HfO₂, which should shift nothing, yet its vacuum step lies 0.21 ± 0.05 V from that of the stack with no layer, for an unknown cause. So the zero of these shifts is unsure by about that much, and those from the blank were mostly more negative than the measured ones.", "threshold_shift_of_all_cells_V": {"mean": 0.013, "standard_error": 0.075, "cells": 125, "mean_from_the_stack_with_no_layer": 0.232}, "r2SCAN": {"vacuum_step_hafnia_less_silica_eV": -0.377, "slab_gap_eV": 3.997, "highest_filled_state_shares": {"O": 0.95, "Si": 0.0, "Hf": 0.05, "Ge": 0.0}, "lowest_empty_state_shares": {"O": 0.6, "Si": 0.1, "Hf": 0.2, "Ge": 0.09}, "threshold_shift_V": -1.294, "largest_force_left_eV_per_angstrom": 0.1, "dopants": {"Ge": {"effective_coordination_number": 3.98, "oxygen_bond_angstrom": 1.767, "share_of_its_oxygens_on_Si": 0.29, "share_of_its_oxygens_on_Hf": 0.76}}, "Si_O_Si_bridges": 43, "oxygens_on_one_Si": 10, "O_O_bonds": 0}, "structure_from_the_learned_potentials": {"cell_angstrom": [10.5, 10.5, 28.0], "elements": "O Si O O O O O O O O O O O Si Si Si O O Si Si O O O O Si Si O Si Si O Si O Si O O O O Si O Si Si O O O Si O O O O O Si O O O O O O O Si O Si O Si O O Si Si Si Si O O O Hf O O Hf Hf O O O O O O O O O O O O Hf O O O Hf O Hf O O O O O O Hf O Hf O O Hf Hf Hf O O Hf O O O Hf Hf O O O O Hf O Hf Hf O Hf O Hf O Hf O O Hf Hf O O O Hf O O O Hf Ge O O O O O Ge O O O Ge Ge", "tags": "011001110001000011001101111100011001001110000010100101100001111000110011111211222221112122211112112122211122112122221122112121221122211222111212111111111111", "positions_angstrom": [[9.02, 7.674, 6.177], [8.009, 7.688, 12.291], [1.794, 9.431, 9.844], [6.569, 7.898, 8.787], [5.704, 0.952, 7.829], [6.422, 1.031, 18.681], [6.875, 6.608, 12.633], [2.788, 1.562, 9.923], [7.184, 9.766, 6.24], [5.627, 4.313, 5.611], [6.888, 3.154, 7.496], [10.285, 2.253, 11.873], [9.786, 10.264, 6.137], [10.114, 6.482, 6.515], [3.222, 9.884, 6.458], [6.782, 3.162, 5.868], [1.528, 6.838, 13.101], [3.128, 7.631, 11.15], [4.653, 4.762, 6.877], [9.652, 3.538, 6.152], [5.565, 5.639, 10.33], [0.67, 7.073, 10.674], [3.261, 10.345, 8.009], [5.955, 2.886, 9.842], [6.69, 5.164, 13.379], [1.967, 7.804, 9.927], [0.046, 10.458, 13.742], [0.233, 6.54, 12.161], [9.175, 4.836, 8.774], [6.327, 1.685, 5.377], [5.993, 0.391, 6.305], [7.249, 10.136, 10.421], [1.379, 9.76, 14.373], [0.166, 2.249, 6.01], [3.303, 5.57, 6.452], [10.436, 4.968, 12.383], [5.41, 5.811, 7.843], [2.508, 6.942, 6.87], [1.05, 8.408, 15.168], [5.528, 4.09, 10.872], [7.723, 8.846, 9.506], [2.224, 7.022, 8.462], [3.272, 8.268, 6.377], [9.987, 6.098, 8.107], [8.67, 9.215, 6.668], [1.891, 0.118, 5.836], [8.262, 7.859, 10.692], [4.352, 3.371, 7.714], [5.585, 0.499, 12.356], [10.084, 5.055, 5.705], [0.534, 0.724, 6.54], [9.699, 4.213, 10.136], [1.067, 7.062, 6.158], [2.884, 1.636, 12.507], [6.435, 4.064, 12.212], [8.748, 9.251, 8.289], [8.274, 3.358, 5.296], [9.363, 3.619, 7.735], [5.638, 2.512, 8.302], [4.049, 3.646, 11.276], [7.07, 0.021, 12.012], [2.484, 9.355, 13.142], [0.116, 3.729, 11.345], [4.597, 10.316, 5.737], [0.81, 0.624, 8.169], [6.348, 6.304, 9.043], [2.847, 2.577, 11.212], [2.83, 7.786, 12.74], [2.168, 0.381, 9.059], [7.698, 5.417, 9.038], [7.5, 9.138, 12.927], [1.655, 3.636, 10.939], [7.474, 7.317, 17.354], [7.298, 3.527, 19.002], [3.248, 7.944, 16.528], [2.005, 0.766, 22.271], [1.992, 8.352, 18.179], [5.839, 3.608, 16.859], [3.754, 7.165, 22.703], [3.754, 9.972, 22.644], [7.253, 9.974, 22.651], [7.256, 1.915, 22.702], [3.754, 4.723, 22.649], [8.957, 3.395, 17.061], [0.675, 5.173, 15.257], [5.97, 8.971, 16.919], [8.994, 4.769, 20.695], [2.38, 0.397, 15.098], [9.003, 7.49, 20.888], [9.004, 0.768, 22.274], [5.503, 10.017, 20.69], [5.198, 9.534, 14.618], [7.346, 6.043, 18.942], [5.288, 10.011, 18.512], [10.492, 8.612, 18.972], [2.005, 6.017, 22.276], [9.484, 7.324, 12.829], [3.311, 4.884, 16.088], [8.993, 10.018, 20.69], [1.973, 2.558, 17.095], [7.252, 4.725, 22.657], [5.503, 4.769, 20.694], [5.506, 0.768, 22.275], [0.305, 3.971, 18.979], [4.978, 7.6, 15.551], [3.732, 8.681, 19.074], [3.754, 1.913, 22.701], [0.255, 3.354, 21.176], [9.436, 4.351, 15.381], [1.977, 6.582, 15.467], [2.002, 4.765, 20.693], [8.012, 4.811, 14.166], [3.756, 8.603, 21.173], [2.005, 2.238, 20.884], [5.504, 7.49, 20.89], [2.002, 10.014, 20.688], [5.688, 4.827, 18.534], [8.952, 4.745, 18.591], [0.252, 9.972, 22.641], [0.255, 7.165, 22.701], [9.123, 0.808, 18.144], [7.26, 0.96, 15.742], [0.255, 8.602, 21.172], [1.461, 10.124, 17.493], [7.254, 3.358, 21.178], [7.608, 1.903, 17.45], [7.256, 7.166, 22.704], [3.755, 3.354, 21.175], [1.613, 6.338, 17.585], [7.202, 9.583, 15.278], [0.256, 1.914, 22.7], [9.003, 6.019, 22.279], [5.507, 2.24, 20.89], [9.765, 2.533, 14.609], [4.166, 0.749, 13.768], [5.505, 6.018, 22.28], [9.004, 2.242, 20.888], [0.253, 4.723, 22.647], [3.706, 7.17, 13.964], [2.066, 4.32, 18.056], [3.813, 4.032, 18.939], [2.004, 7.488, 20.886], [4.516, 2.422, 14.713], [7.254, 8.607, 21.176], [9.054, 9.638, 18.554], [4.048, 0.606, 17.434], [5.551, 6.378, 17.192], [7.471, 8.789, 19.01], [5.435, 5.201, 14.45], [7.026, 7.487, 15.272], [9.699, 1.455, 13.302], [8.95, 5.939, 16.922], [8.622, 9.007, 16.784], [8.113, 1.048, 12.684], [2.438, 0.91, 16.903], [4.722, 3.95, 15.538]]}, "structure_after_r2SCAN": {"cell_angstrom": [10.5, 10.5, 28.0], "elements": "O Si O O O O O O O O O O O Si Si Si O O Si Si O O O O Si Si O Si Si O Si O Si O O O O Si O Si Si O O O Si O O O O O Si O O O O O O O Si O Si O Si O O Si Si Si Si O O O Hf O O Hf Hf O O O O O O O O O O O O Hf O O O Hf O Hf O O O O O O Hf O Hf O O Hf Hf Hf O O Hf O O O Hf Hf O O O O Hf O Hf Hf O Hf O Hf O Hf O O Hf Hf O O O Hf O O O Hf Ge O O O O O Ge O O O Ge Ge", "tags": "011001110001000011001101111100011001001110000010100101100001111000110011111211222221112122211112112122211122112122221122112121221122211222111212111111111111", "positions_angstrom": [[9.02, 7.674, 6.177], [8.082, 7.75, 12.233], [1.781, 9.446, 9.836], [6.569, 7.898, 8.787], [5.704, 0.952, 7.829], [6.674, 1.134, 18.47], [6.943, 6.662, 12.496], [2.805, 1.581, 9.883], [7.184, 9.766, 6.24], [5.627, 4.313, 5.611], [6.888, 3.154, 7.496], [10.404, 2.279, 11.744], [9.786, 10.264, 6.137], [10.114, 6.482, 6.515], [3.222, 9.884, 6.458], [6.782, 3.162, 5.868], [1.599, 6.944, 13.044], [3.184, 7.665, 11.061], [4.653, 4.762, 6.877], [9.652, 3.538, 6.152], [5.55, 5.649, 10.315], [0.702, 7.09, 10.642], [3.261, 10.345, 8.009], [5.967, 2.887, 9.828], [6.81, 5.221, 13.256], [1.985, 7.825, 9.9], [0.158, 10.513, 13.632], [0.301, 6.586, 12.139], [9.175, 4.836, 8.774], [6.327, 1.685, 5.377], [5.993, 0.391, 6.305], [7.262, 10.17, 10.336], [1.504, 9.855, 14.28], [0.166, 2.249, 6.01], [3.303, 5.57, 6.452], [10.559, 5.0, 12.371], [5.41, 5.811, 7.843], [2.508, 6.942, 6.87], [1.189, 8.523, 15.108], [5.562, 4.098, 10.854], [7.726, 8.856, 9.484], [2.224, 7.022, 8.462], [3.272, 8.268, 6.377], [9.987, 6.098, 8.107], [8.67, 9.215, 6.668], [1.891, 0.118, 5.836], [8.35, 7.903, 10.638], [4.352, 3.371, 7.714], [5.678, 0.64, 12.232], [10.084, 5.055, 5.705], [0.534, 0.724, 6.54], [9.715, 4.28, 10.149], [1.067, 7.062, 6.158], [2.885, 1.679, 12.457], [6.549, 4.084, 12.126], [8.748, 9.251, 8.289], [8.274, 3.358, 5.296], [9.363, 3.619, 7.735], [5.638, 2.512, 8.302], [4.098, 3.653, 11.292], [7.143, 0.107, 11.911], [2.57, 9.429, 13.029], [0.206, 3.783, 11.29], [4.597, 10.316, 5.737], [0.81, 0.624, 8.169], [6.348, 6.304, 9.043], [2.876, 2.612, 11.163], [2.911, 7.862, 12.648], [2.168, 0.381, 9.059], [7.698, 5.417, 9.038], [7.564, 9.215, 12.812], [1.728, 3.713, 10.823], [7.669, 7.434, 17.14], [7.502, 3.653, 18.774], [3.422, 8.062, 16.378], [2.201, 0.886, 22.04], [2.181, 8.506, 18.018], [6.035, 3.718, 16.662], [3.95, 7.285, 22.472], [3.95, 10.092, 22.413], [7.449, 10.094, 22.42], [7.452, 2.035, 22.471], [3.95, 4.843, 22.418], [9.164, 3.524, 16.852], [0.899, 5.215, 15.148], [6.142, 9.101, 16.733], [9.19, 4.889, 20.464], [2.506, 0.501, 14.974], [9.199, 7.611, 20.656], [9.2, 0.889, 22.043], [5.699, 10.137, 20.459], [5.304, 9.668, 14.47], [7.551, 6.169, 18.728], [5.474, 10.17, 18.305], [10.664, 8.726, 18.75], [2.201, 6.137, 22.045], [9.543, 7.363, 12.798], [3.493, 5.021, 15.98], [9.189, 10.138, 20.458], [2.15, 2.716, 16.915], [7.448, 4.845, 22.426], [5.699, 4.889, 20.463], [5.702, 0.888, 22.044], [0.484, 4.079, 18.777], [5.134, 7.72, 15.385], [3.941, 8.828, 18.859], [3.95, 2.033, 22.47], [0.451, 3.474, 20.944], [9.63, 4.457, 15.183], [2.127, 6.683, 15.372], [2.198, 4.885, 20.462], [8.146, 4.89, 14.019], [3.952, 8.723, 20.942], [2.201, 2.358, 20.653], [5.7, 7.61, 20.659], [2.198, 10.134, 20.457], [5.886, 4.949, 18.329], [9.153, 4.878, 18.372], [0.448, 10.093, 22.41], [0.451, 7.285, 22.47], [9.342, 0.935, 17.899], [7.44, 1.112, 15.522], [0.451, 8.722, 20.94], [1.662, 10.291, 17.385], [7.45, 3.479, 20.947], [7.819, 2.034, 17.233], [7.452, 7.287, 22.473], [3.951, 3.474, 20.944], [1.777, 6.473, 17.454], [7.361, 9.724, 15.12], [0.452, 2.034, 22.469], [9.199, 6.139, 22.048], [5.703, 2.361, 20.658], [9.941, 2.626, 14.441], [4.28, 0.847, 13.668], [5.701, 6.138, 22.048], [9.2, 2.362, 20.656], [0.449, 4.843, 22.416], [3.828, 7.254, 13.826], [2.258, 4.467, 17.909], [4.022, 4.126, 18.734], [2.2, 7.608, 20.655], [4.619, 2.533, 14.578], [7.45, 8.728, 20.944], [9.245, 9.775, 18.345], [4.241, 0.796, 17.244], [5.743, 6.508, 17.007], [7.676, 8.908, 18.787], [5.55, 5.29, 14.296], [7.177, 7.626, 15.07], [9.821, 1.503, 13.185], [9.148, 6.07, 16.692], [8.79, 9.154, 16.559], [8.233, 1.094, 12.564], [2.61, 1.073, 16.758], [4.861, 4.051, 15.397]]}, "run_times": ["melt and quench of 2 cells with the learned potential PET-MAD, 64 runs (156 atoms): 2,518 to 5,607 s each on 4 vCPUs (AMD EPYC, Intel Xeon).", "r²SCAN relaxation, 128 runs (156 atoms): 89 to 1,239 s each on 16 vCPUs (AMD EPYC, Intel Xeon).", "HSE06 single point, 3 runs (156 atoms): 444 to 1,556 s each on 16 vCPUs (AMD EPYC, Intel Xeon)."]}